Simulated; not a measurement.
{"formula": "YInS3", "space_group": "R-3", "property": "band gap under pressure", "method": {"name": "r²SCAN, from cells of slightly less and more volume with the shape and atoms relaxed, at 0 K", "program": "dft", "known_error": "In our tests of r²SCAN on nine mostly stiff crystals without moments, the gap's dE/d ln V was on average 1.0 eV from the measured one and its dE/dP 7 meV per GPa, though a soft crystal's error per GPa can be many times that."}, "notes": ["The remaining notes are on the crystal's structure and ground state.", "The gap in r²SCAN is typically 20 to 30% too narrow, by our tests."], "values": {"gap_slope_with_pressure_meV_per_GPa": 19.1, "gap_slope_with_log_volume_eV": -1.51, "least_direct_gap_slope_with_log_volume_eV": -1.69, "hydrostatic_bulk_modulus_GPa": 78.9}, "structure": {"cell": {"a": 6.754, "c": 18.074}, "sites": [["Y", "6c", 0, 0, 0.1485], ["In", "6c", 0, 0, 0.35], ["S", "18f", 0.0102, 0.3089, 0.2522]], "relaxed_in": "r²SCAN", "starting_structure": "a calculated one from the Alexandria database"}, "ground_state": {"method": "r²SCAN", "program": "dft", "energy_above_hull_meV_per_atom": 47, "band_gap_eV": 2.25, "magnetic_order": "none"}, "notes_on_the_results": {"notes": ["With 2% less and more volume (steps of 0.02 in ln V), and the shape and atoms relaxed, the pressure changes by +1.65 and −1.51 GPa, which is a bulk modulus of 78.9 GPa. Each 1% of volume changes a by 0.30% and c by 0.41%.", "The r²SCAN gap changes by +27 meV when squeezed and by −33 meV when stretched, so dE/d ln V is −1.51 eV and dE/dP is 19.1 meV per GPa.", "The least direct gap changes by +32 meV when squeezed and by −36 meV when stretched, so its dE/d ln V is −1.69 eV and its dE/dP is 21.4 meV per GPa."]}, "run_times": {"this_property": ["r²SCAN relaxation in a fixed cell, 5 runs (10 atoms, 196 k-points): from 5 s (1 step) to 19 s (3 steps) on 16 vCPUs, summing to 50 s.", "r²SCAN single point with band energies, 3 runs (10 atoms, 50 k-points, bands at 43 k-points): 22 s each on 4 vCPUs (Intel Xeon), summing to 66 s.", "Together these used 18 vCPU-minutes."]}}